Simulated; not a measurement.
{"formula": "Ba2EuSbO6", "space_group": "Fm-3m", "property": "electric field gradients and quadrupole couplings", "method": {"name": "r²SCAN", "program": "dft", "known_error": "In our tests on 74 crystals, none a known magnet or with a U, 83 quadrupole couplings lay typically 10% from the measured ones, but small ones can be far off, and in four salts with nearly degenerate d orbitals Fe's Mössbauer splittings were mostly 1.6 to 3 times too large."}, "notes": ["The gradients are for atoms at rest. Vzz is the tensor's principal value of largest size. A coupling is the size of eQVzz/h, for the isotope's tabulated quadrupole moment Q (Stone, IAEA, INDC(NDS)-0833, 2021).", "Spin–orbit coupling is left out, which can move the gradients at and beside Eu and Sb. In our tests it moved some heavy elements' by next to nothing, and Bi's in Bi₂Se₃ by over half.", "The gradients are those of the magnetic state, whose order, uneven filling of the orbitals or slight distortion can give a site a gradient or an asymmetry that the structure's symmetry forbids. Where it makes a site's atoms differ, the largest is given. An NQR line leaves out the hyperfine field of that order, which would split it.", "The remaining notes are on the crystal's structure and ground state.", "r²SCAN puts Eu's filled 4f levels too high, which narrows the gap of a compound of divalent Eu or closes it, and its volume can be 5% too small. It also binds trivalent Eu too weakly, by about 0.6 eV for each Eu atom beyond its usual error, in our test against measurement.", "Beside the open 4f shell of trivalent Ce, Eu or Yb, the gap in r²SCAN usually opens at the 4f levels, and was 4 to 8 times too narrow in our tests on five oxides.", "r²SCAN can choose the wrong magnetic order, or give one to a crystal that really has none."], "caution": "The crystal's structure or ground state is in some doubt; see the notes after the results.", "values": {"sites": {"Ba": {"Vzz_1e21_V_per_m2": -0.193, "asymmetry": 0.0, "isotope": "137Ba", "quadrupole_coupling_size_MHz": 1.1, "highest_NQR_line_MHz": 0.55}, "Eu": {"Vzz_1e21_V_per_m2": null}, "Sb": {"Vzz_1e21_V_per_m2": -0.077, "asymmetry": 0.0, "isotope": "121Sb", "quadrupole_coupling_size_MHz": 1.01, "highest_NQR_line_MHz": 0.302}, "O": {"Vzz_1e21_V_per_m2": 6.39, "asymmetry": 0.05, "Vzz_axis": "along ⟨100⟩ (towards a neighbouring Sb)", "isotope": "17O", "quadrupole_coupling_size_MHz": 3.95, "highest_NQR_line_MHz": 1.19}}}, "structure": {"cell": {"a": 8.514}, "sites": [["Ba", "8c", 0.25, 0.25, 0.25], ["Eu", "4a", 0, 0, 0], ["Sb", "4b", 0.5, 0.5, 0.5], ["O", "24e", 0.2663, 0, 0]], "relaxed_in": "r²SCAN", "starting_structure": "a measured one from the Crystallography Open Database"}, "ground_state": {"method": "r²SCAN", "program": "dft", "energy_above_hull_meV_per_atom": 0, "magnetic_order": "ferromagnetic", "kind_of_order_is_decided_in_this_method": false}, "notes_on_the_results": {"notes": ["In 10²¹ V/m², Vzz comes out as −0.48 (asymmetry 0.00) at Eu. That isn't given as a value, since the f shell isn't half full, and this calculation can't be relied on for which of its orbitals are filled.", "Among the atoms of O, Vzz lies along 3 different directions.", "By Löwdin's projections, O's p orbital along the axis of Vzz holds 1.55 electrons, and the two across it 1.74 each on average. These counts move charge from anions to cations, so they compare only between sites with like neighbours, and to about 0.03 electron. In our tests an imbalance of under 0.2 electron followed the gradient poorly.", "The remaining notes are on the crystal's structure and ground state.", "Its Eu has a moment of about 6 μB, which marks it as trivalent, or nearly so. The real trivalent ion has no moment in its ground state, since its orbital moment, which is left out here, cancels its spin. r²SCAN also puts its one empty majority-spin 4f level at or just above the Fermi level, which closes any real gap or makes it far too narrow.", "The magnetic order is undecided, since the lowest states are too close to rank with confidence.", "The gap depends on the order: in r²SCAN and on the same k-points, another state, with opposed spins and no net moment, has a gap that is 0.15 eV wider.", "A distortion to a lower symmetry strains the crystal by up to 0.3%, which is averaged out in the structure that is given."]}, "run_times": {"this_property": ["r²SCAN single point with electric field gradients (10 atoms, 6×6×6 k-mesh, spin-polarised): 28 s on 4 vCPUs (AMD EPYC).", "r²SCAN single point (10 atoms, 6×6×6 k-mesh, spin-polarised): 40 s on 4 vCPUs (AMD EPYC).", "Together these used 4.5 vCPU-minutes."]}}